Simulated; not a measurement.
{"formula": "Zr4RuRh3", "space_group": "I4/mmm", "property": "Bader charges", "method": {"name": "r²SCAN, with Bader's analysis of the density", "program": "our DFT code", "known_error": "In our tests on over 100 crystals, our DFT code's and VASP's mean charges of an element differed by 0.01 e in the median, and by about 0.3 e at most, in perchlorates, where our DFT code's match a calculation with all the electrons."}, "notes": ["A Bader charge is not an oxidation state: in a salt it's usually smaller, and in an alloy it also counts how the atoms share the space.", "Our own script averages the atoms' charges, and gives any maximum of the density on a bond between two like atoms of a non-metal or metalloid to those atoms.", "Electrons between the atoms, as in an electride, count as an atom's unless the density has a maximum there."], "values": {"mean_charges_e": {"Zr": 1.56, "Ru": -1.54, "Rh": -1.57}, "mean_basin_volumes_Å3": {"Zr": 13.4, "Ru": 21.8, "Rh": 21.7}}, "structure": {"cell": {"a": 4.57, "c": 13.46}, "sites": [["Zr", "8g", 0, 0.5, 0.1245], ["Ru", "2a", 0, 0, 0], ["Rh", "2b", 0, 0, 0.5], ["Rh", "4e", 0, 0, 0.2448]], "relaxed_in": "r²SCAN", "starting_structure": "a calculated one from the Alexandria database"}, "ground_state": {"method": "r²SCAN", "program": "our DFT code", "energy_above_hull_meV_per_atom": 66, "magnetic_order": "none"}, "run_times": {"this_property": ["Our DFT code, r²SCAN single point with Bader charges (8 atoms, 800 k-points): 24 s on 4 vCPUs (Intel Xeon)."]}}